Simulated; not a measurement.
{"formula": "AgIn5Se8", "space_group": "P-42m", "property": "point defect", "of": {"defect": "Ag on In's site", "site": ["In", "1b", 0.5, 0.5, 0.5]}, "method": {"name": "DD-RSH-CAM supercell at one k-point, with the atoms held where r²SCAN+rVV10 left them after a search in PBEsol, and corrected for its size", "program": "VASP 6.6.1, with our DFT code for the band gap and the permittivities, and pydefect 0.10.1 for the correction"}, "notes": ["Charges from 0 to −4 were calculated, in a supercell of 56 atoms whose images lie 11.6 Å apart. There, at one mean-value k-point, away from Γ, VASP relaxed 17 defect structures with PBEsol, and then, with r²SCAN+rVV10, the best at each charge that the defect held. A relaxation stops, often at its first step in the second functional, once it is predicted to gain under 4 meV more in the first or 8 meV in the second, and that gain is counted. One that runs out of steps may have up to 50 meV left. The size correction (after Kumagai and Oba) uses a static permittivity of 10.4 to 11.5 by axis. Of two sites it is on the one that is lowest at a charge of −2, by 0.70 eV in PBEsol. Its other charges were started only there, and on another site its levels may differ.", "Where Ag has a partly filled d or f shell, its levels are less sure, since its structures and spins come from semilocal functionals, and a hybrid too can misplace such a shell.", "Only the nearest neighbours are listed, so longer bonds may be left out.", "The remaining notes are on the crystal's structure and ground state.", "A real form can lie above another if it is made at high pressure or temperature. DFT can also misrank two forms, as r²SCAN puts rutile above anatase, and hcp Co above bcc.", "r²SCAN+rVV10 puts Cu's and Ag's filled d levels too high, so such a compound's gap is typically 0.6 to 1.1 eV too narrow, and can close."], "caution": "Some of these results are doubtful; see the notes after them.", "structure": {"cell": {"a": 5.799, "c": 11.761}, "sites": [["Ag", "1a", 0, 0, 0], ["In", "1b", 0.5, 0.5, 0.5], ["In", "4m", 0, 0.5, 0.2453], ["Se", "4n", 0.225, 0.225, 0.3883], ["Se", "4n", 0.2754, 0.2754, 0.8836]], "relaxed_in": "r²SCAN+rVV10", "starting_structure": "a measured one from the Crystallography Open Database"}, "values": {"host_band_gap_eV": 1.51, "stable_charges": null, "transition_levels": [{"charges": "0/-1", "above_valence_band_eV": null, "below_conduction_band_eV": null}, {"charges": "-1/-2", "above_valence_band_eV": null, "below_conduction_band_eV": null}]}, "ground_state": {"method": "r²SCAN+rVV10", "program": "our DFT code", "energy_above_hull_meV_per_atom": 6, "magnetic_order": "none"}, "notes_on_the_results": {"notes": ["VASP then ran DD-RSH-CAM on two of the defect's structures and on the perfect cell, with the atoms held. Those are the states that were stable in r²SCAN or might become so, with any other spin that lay lowest in PBEsol but that neither of the two could hold, and the hybrid hasn't tested any other charge. The valence-band top is the perfect cell's highest level, moved by r²SCAN's step from its k-point to the true top, and the gap of 1.5 eV is DD-RSH-CAM's by our DFT code. DD-RSH-CAM's share of exact exchange falls from 100% at short range to 14% at long range, which is the inverse of the crystal's electronic permittivity, and is half way between at 0.4 Å.", "As the Fermi level rises through the gap, the defect's charge seems to go from 0 to −1, then −2. (0/−1) isn't settled: at a charge of 0, a further hole may well be held like the one before it, but this method can't show by how much. (−1/−2) isn't settled: at a charge of −1, no state was found that holds its hole, but with a calculated band mass of 1.6 free-electron masses that would be bound too tightly for a hydrogen-like model. It isn't known whether the defect can turn positive.", "Counting from the valence-band top, the study from r²SCAN+rVV10's energies, in HSE06's gap of 1.2 eV, has (0/−1) not settled; (−1/−2) not settled. Not all of that study's levels are settled.", "At a charge of −2, it has 4 Se at 2.63 to 2.66 Å, where In had 4 Se at 2.61 Å.", "In DD-RSH-CAM some of the charge is in a band at a charge of −1, so that state is left out.", "These further numbers aren't settled. A state at a charge of −1 isn't counted, since some of the charge is in a band. If it is counted, then by DD-RSH-CAM's own states, at −1 and −2, (−1/−2) lies 0.45 eV above the valence-band top. The energy of so spread a hole depends on the cell. At its one k-point, the perfect crystal's highest filled level lies 0.01 eV below the valence-band top, and the hole gains up to 0.21 eV by exchange with itself.", "The remaining notes are on the crystal's structure and ground state.", "The crystal lies 6 meV per atom above another structure of this formula, one built by analogy with a form of AgIn₅S₈, in space group F-43m."], "on_the_method": {"known_error": "This sort of defect wasn't checked systematically, but donors' levels deeper than 0.1 eV were 0.4 eV from measured ones on average, and anion vacancies' 0.2 eV."}}, "run_times": {"this_property": ["Our DFT code, r²SCAN DFPT permittivity and Born charges with their ground state (14 atoms, 100 k-points, 405-point k-mesh for the density and further k-points of its own for the field's response): 3.0 min on 16 vCPUs (AMD EPYC).", "Our DFT code, RPA@r²SCAN dielectric matrix at one q-point with its ground state (14 atoms, 2 k-points, 1,650 empty bands, 150 eV screening cutoff): 58 s on 16 vCPUs (AMD EPYC).", "Our DFT code, DD-RSH-CAM single point (14 atoms, 75 k-points): 2.8 min on 16 vCPUs (AMD EPYC).", "Our DFT code, DD-RSH-CAM's screened stand-in single point with band energies (14 atoms, 75 k-points, bands at 2 k-points): 4.2 min on 16 vCPUs (AMD EPYC).", "Our DFT code, r²SCAN single point, 2 runs (14 atoms): 17 s (32 k-points) and 29 s (100 k-points) on 4 vCPUs (AMD EPYC).", "Our DFT code, r²SCAN single point with band energies (14 atoms, 64 k-points, bands at 59 k-points): 21 s on 16 vCPUs (AMD EPYC).", "Our DFT code, r²SCAN single point with band energies (14 atoms, 64 k-points, bands at 14 k-points): 31 s on 4 vCPUs (AMD EPYC).", "Our DFT code, HSE06 single point with band energies (14 atoms, 75 k-points, bands at 2 k-points): 4.1 min on 16 vCPUs (AMD EPYC).", "Our DFT code, r²SCAN single point with band energies (14 atoms, 75 k-points, bands at 4 k-points): 15 s on 4 vCPUs (AMD EPYC).", "Our DFT code, r²SCAN DFPT Γ-point phonons, permittivity and Born charges with their ground state (14 atoms, 100 k-points, 405-point k-mesh for the density and further k-points of its own for the field's response): 4.1 min on 16 vCPUs (AMD EPYC).", "pydefect, finite-size charge corrections, 18 runs: 2 to 5 s each on 4 vCPUs (AMD EPYC), summing to 50 s.", "Its runs, timed or not, include those on the perfect crystal, and the semilocal search for the defect's structures."]}}